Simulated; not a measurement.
{"formula": "C26H32Cd2N6O12", "space_group": "P-1", "property": "Bader charges", "method": {"name": "r²SCAN+rVV10, with Bader's analysis of the density", "program": "our DFT code", "known_error": "In our tests on over 100 crystals, our DFT code's and VASP's mean charges of an element differed by 0.01 e in the median, and by about 0.3 e at most, in perchlorates, where our DFT code's match a calculation with all the electrons."}, "notes": ["Sites are numbered by element in the order of the structure's list, and are given only where an element's atoms differ by 0.05 e or more.", "A Bader charge is not an oxidation state: in a salt it's usually smaller, and in an alloy it also counts how the atoms share the space.", "Our own script averages the atoms' charges, and gives any maximum of the density on a bond between two like atoms of a non-metal or metalloid to those atoms.", "The remaining notes are on the crystal's structure and ground state.", "The gap in r²SCAN+rVV10 is typically 20 to 30% too narrow, by our tests."], "values": {"mean_charges_e": {"N": -0.98, "H": 0.21, "Cd": 1.38, "C": 0.44, "O": -1.26}, "charges_of_unlike_sites_e": {"N1": -1.31, "N2": -0.9, "N3": -0.74, "H1": 0.05, "H2": 0.09, "H3": 0.01, "H4": 0.19, "H5": 0.16, "H6": 0.64, "H7": 0.04, "H8": 0.11, "H9": 0.05, "H10": 0.64, "H11": 0.63, "H12": 0.62, "H13": 0.06, "H14": 0.03, "H15": 0.03, "H16": 0.08, "C1": 0.01, "C2": 1.06, "C3": 0.36, "C4": 1.06, "C5": 1.68, "C6": 1.69, "C7": -0.04, "C8": -0.02, "C9": -0.02, "C10": -0.02, "C11": 0.01, "C12": -0.04, "C13": -0.03, "O1": -1.26, "O2": -1.23, "O3": -1.26, "O4": -1.29, "O5": -1.27, "O6": -1.24}, "mean_basin_volumes_Å3": {"N": 13.0, "H": 5.0, "Cd": 15.3, "C": 8.8, "O": 16.9}}, "structure": {"cell": {"a": 7.489, "b": 9.696, "c": 10.47, "alpha": 88.15, "beta": 78.93, "gamma": 72.41}, "sites": [["N", "2i", -0.004, 0.2465, 0.34], ["N", "2i", 0.0478, 0.7251, 0.8593], ["N", "2i", 0.0893, 0.1461, 0.1392], ["H", "2i", 0.015, 0.5423, 0.1373], ["H", "2i", 0.0817, 0.7541, 0.0458], ["H", "2i", 0.17, 0.3685, 0.9449], ["H", "2i", 0.2109, 0.5629, 0.715], ["H", "2i", 0.209, 0.0393, 0.295], ["H", "2i", 0.2401, 0.8908, 0.4545], ["H", "2i", 0.2522, 0.6021, 0.9578], ["H", "2i", 0.2373, 0.0191, 0.9179], ["H", "2i", 0.2755, 0.8718, 0.1159], ["H", "2i", 0.3662, 0.7572, 0.3602], ["H", "2i", 0.3559, 0.3729, 0.6026], ["H", "2i", 0.3295, 0.2836, 0.7227], ["H", "2i", 0.3551, 0.4029, 0.1074], ["H", "2i", 0.4478, 0.6993, 0.1054], ["H", "2i", 0.5183, 0.8577, 0.0989], ["H", "2i", 0.5066, 0.8115, 0.5453], ["Cd", "2i", 0.003, 0.2822, 0.5537], ["C", "2i", 0.0188, 0.4317, 0.9594], ["C", "2i", 0.1026, 0.6659, 0.7396], ["C", "2i", 0.101, 0.6636, 0.9803], ["C", "2i", 0.111, 0.1327, 0.2612], ["C", "2i", 0.2428, 0.0541, 0.6611], ["C", "2i", 0.2645, 0.4339, 0.3646], ["C", "2i", 0.3373, 0.9273, 0.8604], ["C", "2i", 0.3582, 0.9275, 0.725], ["C", "2i", 0.4097, 0.3088, 0.2883], ["C", "2i", 0.4185, 0.8089, 0.0685], ["C", "2i", 0.4401, 0.8092, 0.9232], ["C", "2i", 0.4359, 0.3086, 0.1528], ["C", "2i", 0.4863, 0.8096, 0.6504], ["O", "2i", 0.1652, 0.1733, 0.7243], ["O", "2i", 0.1904, 0.5436, 0.3039], ["O", "2i", 0.224, 0.0408, 0.5448], ["O", "2i", 0.2167, 0.4251, 0.4877], ["O", "2i", 0.2353, 0.8228, 0.3885], ["O", "2i", 0.4048, 0.346, 0.6835]], "relaxed_in": "r²SCAN+rVV10", "starting_structure": "a measured one from the Crystallography Open Database"}, "ground_state": {"method": "r²SCAN+rVV10", "program": "our DFT code", "energy_above_hull_meV_per_atom": 146, "magnetic_order": "none"}, "notes_on_the_results": {"notes": ["The remaining notes are on the crystal's structure and ground state.", "Its volume ends 7% smaller than in the measured structure from which it began. The calculation leaves out thermal and zero-point expansion."]}, "run_times": {"this_property": ["Our DFT code, r²SCAN+rVV10 single point with Bader charges (78 atoms, 60 k-points): 54 s on 16 vCPUs (Intel Xeon)."]}}